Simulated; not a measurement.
{"formula": "CaPd2Al3", "space_group": "P6/mmm", "property": "orbital make-up of the electronic states", "method": {"name": "r²SCAN, with Löwdin's projections of the states", "program": "our DFT code", "known_error": "In our tests on 61 crystals, our DFT code and VASP agreed within 0.05 eV on a centre and 1 point on a share nine times in ten, but another choice of orbitals often changes a share by 10 to 60% of itself, and typically moves a centre by 0.1 eV, or by 0.3 for an early metal's d and 0.7 for a metal's p."}, "notes": ["Our DFT code projects the states on free atoms' orbitals, made orthogonal by Löwdin's method, and our own script averages over energy, so counts and shares are approximate.", "A shell's centre is the mean energy of the middle 80% of its filled states, over all its element's atoms, and its marks are the means around their 10% and 90% points. Its count includes its share of the bonds, so a formally empty shell has one too.", "Energies are from the Fermi level, and states are counted down to −12 eV, or −17 for Al 3p. A shell may have gaps between its marks, so its centre is a mean and needn't be a level. Weight in a distant band can pull a mark far out, and the centre too.", "Densities of states are of both spins, and are converged to about 5%, except beside narrow peaks and in dips. Those at the Fermi level are averaged over about 0.1 eV, so beside a steep edge they take in its tail.", "The rest of the states lies in shells that aren't named, such as most elements' outer s, or in no orbital, as between the atoms. Most metals' empty p shells aren't projected on, so their neighbours' counts and shares take in part of that weight.", "The empty d shell of Ca is projected on for the shares, and not for the counts.", "The d shell of Ca is wide enough to take in part of the neighbours' states, so its weight at the Fermi level can be too high.", "The remaining notes are on the crystal's structure and ground state.", "A crystal with this formula and space group has been made, but this one began from another, predicted structure, and needn't have the same arrangement of atoms."], "values": {"filled_shells": {"Pd 4d": {"electrons_per_atom": 9.4, "centre_eV": -3.65, "lower_mark_eV": -5.0, "upper_mark_eV": -2.1}, "Al 3p": {"electrons_per_atom": 2.4, "centre_eV": -3.18, "lower_mark_eV": -7.1, "upper_mark_eV": -0.4}}, "states_at_the_fermi_level_per_eV_per_atom": 0.51, "mean_states_per_eV_per_atom_in_ranges_from_the_fermi_level": {"−1.5 to 0 eV": 0.43, "−0.3 to 0 eV": 0.51, "0 to 0.3 eV": 0.45, "0 to 1.5 eV": 0.3}, "shares_at_the_fermi_level_percent": {"Al 3p": 52, "Ca 3d": 18, "Pd 4d": 17, "the rest": 13}, "states_at_the_fermi_level_per_eV_per_atom_of_its_element": {"Ca 3d": 0.54, "Pd 4d": 0.26, "Al 3p": 0.53}}, "structure": {"cell": {"a": 5.457, "c": 4.165}, "sites": [["Ca", "1a", 0, 0, 0], ["Pd", "2c", "1/3", "2/3", 0], ["Al", "3g", 0.5, 0, 0.5]], "relaxed_in": "r²SCAN", "starting_structure": "a calculated one from the Alexandria database"}, "ground_state": {"method": "r²SCAN", "program": "our DFT code", "energy_above_hull_meV_per_atom": 49, "magnetic_order": "none"}, "notes_on_the_results": {"notes": ["Within 1.5 eV of the Fermi level the density of states, per eV and atom and averaged over about 0.1 eV, is highest (0.52) at −0.10 eV. Within 1.5 eV of the Fermi level it is lowest (0.19) at +1.25 eV.", "The remaining notes are on the crystal's structure and ground state.", "The crystal lies 49 meV per atom above another structure of this formula, a measured one (COD 1552428) in space group P6/mmm too but with its atoms arranged differently."]}, "run_times": {"this_property": ["Our DFT code, r²SCAN single point with density of states, 2 runs (6 atoms, 576 k-points, 3,136-point k-mesh for the density of states): 27 to 35 s each on 4 vCPUs (Intel Xeon).", "Of these, the runs added for the analysis of the shells (methods run: r²SCAN) used 2.3 vCPU-minutes.", "Of these, the runs added for the analysis of the Fermi level (methods run: r²SCAN) used 1.8 vCPU-minutes.", "A calculation may also rest on runs that weren't added for it."]}}